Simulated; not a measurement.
{"material": "InTe", "space_group": "Fm-3m (225)", "method": "Plane-wave PAW DFT in our DFT code, on a perfect, fully ordered crystal, which may really be disordered, or stable only at another pressure or temperature. The main method, r²SCAN, relaxed it at 0 K within its space group, and searched its primitive cell for a lower electronic or magnetic state. Its Fermi surface is in r²SCAN, PBEsol, LAK (the meta-GGA of Lebeda, Aschebrock and Kümmel), HSE06 and r²SCAN with spin–orbit coupling, all from that structure and any moments, with no further search. Spin–orbit coupling is left out unless it's named. The interpolated bands were cut into sheets at a row of energies, for a thermal mean at 295 K, and Chambers's formula was summed over the electrons' semiclassical orbits on them, without magnetic breakdown. Except in any section on phonons, the scattering isn't calculated. Every state is assumed to have either the same mean free path λ or the same relaxation time, whose size then cancels from the weak-field Hall coefficient.", "definitions": "The Hall tensor R is that of E = (R B) × J, and is negative for electrons. Its mean is a third of its trace. The Hall density is 1/|eR|, from that mean, and counts the carriers only for a single round pocket. ρλ is the resistivity times an equal path, and its mean is that of the mean conductivity. The Hall mobility is the size of the mean R over the mean resistivity, so in an anisotropic metal it mixes directions. It's left out where the anisotropy is extreme, or puts it above the mobility for every choice of axes. The ballistic conductance is per area of the named plane. x lies along a, y in the plane of a and b, and z at right angles to both.", "tests": "Our tests, as shares of a Hall tensor's largest component (or of 0.5e-10 m³/C, if that is more), for assumed scattering: in the main method, finer meshes and sheets moved about 4,000 metals' tensors at 0 K by a median 0.3%, about one in 100 by over 10%, and the worst by 56%. Our own sum over the triangles stands in for the orbits where the usual sheets failed, where ρλ differs over tenfold between directions, or where the tensors at 0 and 295 K lie very far apart. In PBEsol, VASP with BoltzTraP2 repeated 131 cells of up to 8 atoms within a median 2.5% for equal paths and 5% for equal times, though a tenth were over about 20% off, and the worst 73%. The finer settings moved the mean transverse magnetoresistance at 100 T nm by a median 0.3% of itself and up to 20%, where it's over 0.001%. HSE06's k-mesh is twice as coarse as the others', and neither it nor the phonons' meshes were tested.", "lab_check": "Our Hall coefficients missed their lab check, which was fixed beforehand for equal paths. In 15 nonmagnetic compounds at room temperature, two of them silicides and none an aluminide, the main method's differed from the measured ones by a median 59%, with one sign wrong, and 5 of 14 elements' signs were wrong too. For equal times the compounds' differed by 57%, with no sign wrong. With the phonons' own scattering they differed by 39%, with no sign wrong, in the 14 that gave a value. Most of the measurements are of films or were read off figures, and three doubtful ones were left out. Other studies of three of our worst misses, which we looked for only afterwards, differ from those used by up to tenfold and lie nearer to ours, so these figures may overstate our errors up to twofold.", "series": ["The In–Te system: Hall coefficients", "Crystals in Fm-3m with 1 Te and 1 X in the primitive cell: Hall coefficients"], "doubts": ["Dispersion may matter to its structure, and was left out, so any weakly bound layers or chains may lie too far apart."], "with_the_phonons'_scattering": {"method": "The linearised Boltzmann equation was solved at 295 K, at each functional's own 0 K lattice and without spin–orbit coupling, with harmonic phonons and their couplings from density-functional perturbation theory. It leaves out thermal expansion, anharmonicity, defects and all other scattering. The mean free path is ρλ over the resistivity, averaged over three axes.", "doubts": ["Some of these results are doubtful; see the notes after them."], "by_method": {"r²SCAN": {"Hall_coefficient_1e-10_m3_C": -4.03, "resistivity_uohm_cm": 24.6, "mean_free_path_nm": 4.94, "Hall_mobility_cm2_V_s": 16.0, "cell_lengths_A": [6.233, 6.233, 6.233]}, "PBEsol": {"Hall_coefficient_1e-10_m3_C": -3.28, "resistivity_uohm_cm": 17.9, "mean_free_path_nm": 6.49, "Hall_mobility_cm2_V_s": 18.0, "cell_lengths_A": [6.161, 6.161, 6.161]}, "RPBE": {"Hall_coefficient_1e-10_m3_C": -4.09, "resistivity_uohm_cm": 38.1, "mean_free_path_nm": 3.31, "Hall_mobility_cm2_V_s": 11.0, "cell_lengths_A": [6.375, 6.375, 6.375]}}, "the_resistivity's_lab_check": "This method missed its lab check. At room temperature the main method differed from the measured phonon-limited resistivities of 10 compounds by a factor of 1.6 on average (7 too low). Studies of one compound can differ by 70%. It differed from 16 less certain values, most of which include defects' resistance, by a factor of 1.9 on average (15 too low).", "notes_on_the_results": {"doubts": ["In r²SCAN, PBEsol and RPBE the program warned that its phonons hadn't converged with their meshes."]}}, "Hall_coefficient_at_295_K_for_assumed_scattering_1e-10_m3_C": {"r²SCAN": {"equal_mean_free_paths": -3.66, "equal_relaxation_times": -3.77}, "PBEsol": {"equal_mean_free_paths": -3.59, "equal_relaxation_times": -3.48}, "LAK": {"equal_mean_free_paths": -3.69, "equal_relaxation_times": -3.89}, "HSE06": {"equal_mean_free_paths": -3.66, "equal_relaxation_times": -3.78}, "r²SCAN with spin–orbit coupling": {"equal_mean_free_paths": -3.67, "equal_relaxation_times": -3.8}}, "its_mean_for_equal_paths": {"sign": "All 5 methods with a value have it negative, though they share that assumption.", "range_across_methods_1e-10_m3_C": 0.1, "as_percent_of_their_mean_size": 2.7}, "from_that_mean": {"r²SCAN": {"sign": "as of electrons", "Hall_density_1e22_per_cm3": 1.71, "Hall_density_per_atom": 0.516, "Hall_mobility_for_each_nm_of_path_cm2_V_s": 3.01}, "PBEsol": {"sign": "as of electrons", "Hall_density_1e22_per_cm3": 1.74, "Hall_density_per_atom": 0.527, "Hall_mobility_for_each_nm_of_path_cm2_V_s": 3.0}, "LAK": {"sign": "as of electrons", "Hall_density_1e22_per_cm3": 1.69, "Hall_density_per_atom": 0.512, "Hall_mobility_for_each_nm_of_path_cm2_V_s": 3.01}, "HSE06": {"sign": "as of electrons", "Hall_density_1e22_per_cm3": 1.7, "Hall_density_per_atom": 0.516, "Hall_mobility_for_each_nm_of_path_cm2_V_s": 3.01}, "r²SCAN with spin–orbit coupling": {"sign": "as of electrons", "Hall_density_1e22_per_cm3": 1.7, "Hall_density_per_atom": 0.515, "Hall_mobility_for_each_nm_of_path_cm2_V_s": 3.0}}, "by_band_in_r²SCAN_for_equal_paths": {"about": "The bands near the Fermi level, upwards in energy, but for those with next to no part. Two that a screw axis sticks together on a face of the zone count as one.", "bands": [{"percent_of_the_conductivity": 100.0, "part_of_the_mean_Hall_coefficient_1e-10_m3_C": -3.66}]}, "magnetoresistance": {"about": "The rise of the resistivity in a field, in % and to no finer than 0.001, for equal paths. It depends only on the field times the path. A mean is over fields and currents along x, y and z. These values have no lab check.", "transverse_mean": {"r²SCAN": {"100 T nm": 0.092, "1000 T nm": 4.2}, "PBEsol": {"100 T nm": 0.12, "1000 T nm": 5.2}, "LAK": {"100 T nm": 0.083, "1000 T nm": 3.8}, "HSE06": {"100 T nm": 0.091, "1000 T nm": 4.2}, "r²SCAN with spin–orbit coupling": {"100 T nm": 0.091, "1000 T nm": 4.2}}, "longitudinal_mean": {"r²SCAN": {"100 T nm": 0.026, "1000 T nm": 1.7}, "PBEsol": {"100 T nm": 0.034, "1000 T nm": 2.2}, "LAK": {"100 T nm": 0.023, "1000 T nm": 1.5}, "HSE06": {"100 T nm": 0.026, "1000 T nm": 1.7}, "r²SCAN with spin–orbit coupling": {"100 T nm": 0.025, "1000 T nm": 1.7}}}, "Fermi_surface": {"r²SCAN": {"rho_lambda_1e-16_ohm_m2": 12.2, "mean_speed_1e5_m_s": 10.8, "ballistic_conductance_1e15_S_m2": {"(001)": 0.556, "(110)": 0.625, "(111)": 0.646}}, "PBEsol": {"rho_lambda_1e-16_ohm_m2": 11.9, "mean_speed_1e5_m_s": 10.8, "ballistic_conductance_1e15_S_m2": {"(001)": 0.563, "(110)": 0.637, "(111)": 0.662}}, "LAK": {"rho_lambda_1e-16_ohm_m2": 12.3, "mean_speed_1e5_m_s": 10.8, "ballistic_conductance_1e15_S_m2": {"(001)": 0.552, "(110)": 0.619, "(111)": 0.639}}, "HSE06": {"rho_lambda_1e-16_ohm_m2": 12.2, "mean_speed_1e5_m_s": 11.6, "ballistic_conductance_1e15_S_m2": {"(001)": 0.556, "(110)": 0.625, "(111)": 0.645}}, "r²SCAN with spin–orbit coupling": {"rho_lambda_1e-16_ohm_m2": 12.2, "mean_speed_1e5_m_s": 10.7, "ballistic_conductance_1e15_S_m2": {"(001)": 0.554, "(110)": 0.623, "(111)": 0.644}}}, "at_0_K": {"Hall_coefficient_1e-10_m3_C": {"r²SCAN": {"equal_mean_free_paths": -3.66, "equal_relaxation_times": -3.76}}, "largest_change_of_a_component_with_finer_meshes_and_sheets_in_r²SCAN": {"equal_mean_free_paths": {"1e-10_m3_C": 0.002, "percent_of_the_largest_component": 0.1}, "equal_relaxation_times": {"1e-10_m3_C": 0.002, "percent_of_the_largest_component": 0.0}}}, "copper_calculated_likewise": {"Hall_coefficient_at_295_K_1e-10_m3_C": {"with_the_phonons'_scattering": {"r²SCAN": -0.399, "PBEsol": -0.389, "RPBE": -0.477}, "equal_mean_free_paths": {"r²SCAN": -0.357, "PBEsol": -0.358, "LAK": -0.35, "HSE06": -0.375}, "equal_relaxation_times": {"r²SCAN": -0.452, "PBEsol": -0.453, "LAK": -0.444, "HSE06": -0.472}}, "transverse_magnetoresistance_at_100_T_nm_percent": {"r²SCAN": 0.027, "PBEsol": 0.027, "LAK": 0.027, "HSE06": 0.028}}, "structure_in_r²SCAN": {"conventional_cell": {"lengths_A": [6.2326, 6.2326, 6.2326], "angles_deg": [90.0, 90.0, 90.0]}, "primitive_vectors_A": [[0.0, 3.1163, 3.1163], [3.1163, 0.0, 3.1163], [3.1163, 3.1163, 0.0]], "fractional_sites": [["In", 0.0, 0.0, 0.0], ["Te", 0.5, 0.5, 0.5]]}, "run_times": ["r²SCAN relaxation of the crystal, with a search for lower electronic states, in our DFT code (2 atoms): 22 s on 32 vCPUs (Intel Xeon).", "r²SCAN Fermi sheets at 295 K, with their orbits in a magnetic field, in our DFT code (2 atoms): 26 s on 16 vCPUs (AMD EPYC).", "r²SCAN Fermi sheets at 0 K, with their orbits in a magnetic field, in our DFT code, 2 runs (2 atoms): 6 to 18 s each on 16 vCPUs (AMD EPYC, AMD EPYC 9755).", "PBEsol Fermi sheets at 295 K, with their orbits in a magnetic field, in our DFT code (2 atoms): 24 s on 16 vCPUs (Intel Xeon).", "LAK Fermi sheets at 295 K, with their orbits in a magnetic field, in our DFT code (2 atoms): 57 s on 16 vCPUs (Intel Xeon).", "HSE06 Fermi sheets at 295 K, with their orbits in a magnetic field, in our DFT code (2 atoms): 69 s on 16 vCPUs (AMD EPYC 9755).", "r²SCAN with spin–orbit coupling Fermi sheets at 295 K, with their orbits in a magnetic field, in our DFT code (2 atoms): 50 s on 16 vCPUs (Intel Xeon).", "r²SCAN phonons and their Hall coefficient, in our DFT code (2 atoms): 209 s on 32 vCPUs (AMD EPYC 9755).", "PBEsol relaxation of the crystal, with a search for lower electronic states, in our DFT code (2 atoms): 17 s on 32 vCPUs (AMD EPYC 9755).", "PBEsol phonons and their Hall coefficient, in our DFT code (2 atoms): 118 s on 32 vCPUs (Intel Xeon).", "RPBE relaxation of the crystal, with a search for lower electronic states, in our DFT code (2 atoms): 17 s on 32 vCPUs (AMD EPYC 9755).", "RPBE phonons and their Hall coefficient, in our DFT code (2 atoms): 101 s on 32 vCPUs (AMD EPYC)."]}